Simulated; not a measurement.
{"material": "amorphous Ca₀.₆Hf₀.₄O₁.₄ on monolayer MoTe₂", "family": "amorphous insulators on monolayer channels", "design": {"channel": "MoTe2", "host": "Ca", "guest": "Hf", "share": 0.4, "nitrogen": 0}, "what": "one periodic stack of amorphous Ca₀.₆Hf₀.₄O₁.₄ and monolayer MoTe₂, with two interfaces", "formula": "Ca36Hf24Mo12H8O88Te24", "method": "A stack is periodic, with one perfect trigonal prismatic sheet of 12 formula units between the two faces of a film of the insulator. The film was melted and quenched alone by the learned potential PET-MAD, with every mass set to 25 u, and four hydrogens on each face, which extra anions balance (two H₂O in an oxide). Restraints kept it within 21 Å, the anions apart, and each hydrogen on an anion near its face. That potential, with D3's dispersion, laid the sheet on the film and set the stack's height. Then r²SCAN+rVV10 relaxed its atoms for up to about eight steps at Γ, and r²SCAN at one other k-point lined up the sheet and the film's middle by the potentials at their atoms. The insulator's edges are medians over 6 cells of the glass alone, which PET-MAD quenched and r²SCAN relaxed. They are from PBE0 with 1/ε∞ of exact exchange, in one snapshot of PET-MAD's zero-point and 300 K vibrations. The sheet is cut from the 2H crystal, as r²SCAN+rVV10 relaxes that. Its edges are the free sheet's in HSE06, each moved as spin–orbit coupling moves r²SCAN's. The code is our DFT code, but for the crystal, the spin–orbit shifts and the glass's ε∞, which are VASP's.", "check_against_measurements": {"summary": "This method failed its check, against 20 barriers for holes by photoemission on MoS₂ and WS₂ of one or more layers. A change of insulator was 1.31 eV off (root mean square), where 0.5 was allowed and predicting no change gives 1.28. The values were 1.0 eV off, and the worst, one each of TiO₂ and ZnO, 2.5 eV. Three changes of channel on silica were 0.95 eV off, against 0.57. Six conduction edges by internal photoemission were from 0.4 eV too low to 1.4 eV too high. These figures are from before hydrogen was tethered to the anions in the melt. The channel's gap, which the barrier for electrons subtracts, is unchecked, as are the density, the permittivity and the bonds.", "properties": {}}, "caveats": ["The barriers rest on the dipoles of the film's faces, which the potential and the assumed amount of hydrogen set, and the standard errors leave that out. The potential feels no long-range field, and nothing keeps a film unpolarised. So a stack's barriers are for the film's middle, between faces whose own can differ by 2 eV. An insulator that is grown on a sheet may meet it quite differently, and its screening of the sheet's gap isn't included.", "A stack has a gap if r²SCAN gives it over 0.3 eV at its one k-point. The others are averaged in, and the mean is unsound if they are the majority.", "By our own rule, a cell is partly crystallised if its cations' strongest Bragg peak is over half a perfect crystal's. Glassy ones have 0.15 to 0.4 of it, and some lie between.", "The hybrid's gaps of these glasses can miss those of real films by about 2 eV either way. Silica's is 9.9 eV against a measured 8.9 (Afanas'ev and Stesmans, 2000).", "The quick quench leaves defects in some films, such as molecules of water, or silicon with under four anions."], "this_stack": {"electron_barrier_ev": 2.876, "hole_barrier_ev": 1.706, "r2scan_gap_at_one_k_point_ev": 1.085}, "mean_of_all_stacks": {"electron_barrier_ev": 2.956, "hole_barrier_ev": 1.628, "percent_with_a_gap": 100.0}, "partly_crystallised": false, "strongest_bragg_peak_of_the_cations": 0.321, "closest_pair_across_without_hydrogen": {"atoms": "Te–O", "angstrom": 2.95}, "hydrogens_on_no_anion": 0, "oxygens_with_two_or_more_hydrogens": 1, "quench_ps": 14.7, "structure_from_learned_potential": {"lattice_angstrom": [[12.271, 0.0, 0.0], [-6.135, 10.627, 0.0], [0.0, 0.0, 25.114]], "sites_fractional": [["Mo", 0.1392, 0.6507, 0.0512], ["Te", 0.8071, 0.3185, 0.9792], ["Te", 0.8018, 0.3176, 0.1235], ["Mo", 0.3011, 0.9803, 0.0488], ["Te", 0.9727, 0.6514, 0.9796], ["Te", 0.971, 0.652, 0.1205], ["Mo", 0.1389, 0.1517, 0.0516], ["Te", 0.8052, 0.8188, 0.9811], ["Te", 0.8068, 0.8187, 0.1235], ["Mo", 0.3042, 0.4835, 0.0538], ["Te", 0.9706, 0.1515, 0.9809], ["Te", 0.9727, 0.1508, 0.1241], ["Mo", 0.4699, 0.8189, 0.0519], ["Te", 0.1351, 0.4789, 0.9829], ["Te", 0.137, 0.4848, 0.125], ["Mo", 0.4729, 0.3198, 0.0505], ["Te", 0.1363, 0.985, 0.9781], ["Te", 0.1391, 0.9843, 0.1217], ["Mo", 0.6393, 0.6516, 0.0525], ["Te", 0.3057, 0.3191, 0.9807], ["Te", 0.3069, 0.3167, 0.1236], ["Mo", 0.8054, 0.9852, 0.0527], ["Te", 0.4711, 0.6508, 0.9825], ["Te", 0.4718, 0.653, 0.1242], ["Mo", 0.6402, 0.1518, 0.0501], ["Te", 0.3037, 0.8144, 0.9786], ["Te", 0.3032, 0.8183, 0.1228], ["Mo", 0.8036, 0.4835, 0.0507], ["Te", 0.4715, 0.1509, 0.9789], ["Te", 0.4682, 0.1467, 0.1185], ["Mo", 0.9725, 0.8196, 0.0507], ["Te", 0.6391, 0.4871, 0.9791], ["Te", 0.6376, 0.4829, 0.1226], ["Mo", 0.9691, 0.3159, 0.0538], ["Te", 0.6391, 0.9825, 0.98], ["Te", 0.6371, 0.9861, 0.123], ["O", 0.1802, 0.3329, 0.862], ["O", 0.071, 0.1407, 0.5961], ["Hf", 0.7672, 0.9098, 0.6964], ["Ca", 0.0456, 0.8224, 0.3869], ["O", 0.0448, 0.8631, 0.2956], ["Ca", 0.4758, 0.7098, 0.4456], ["O", 0.4834, 0.7268, 0.8495], ["O", 0.3969, 0.3633, 0.6434], ["O", 0.387, 0.7463, 0.5947], ["O", 0.7707, 0.263, 0.7521], ["Hf", 0.5825, 0.4551, 0.6403], ["O", 0.6084, 0.3168, 0.8367], ["Hf", 0.4925, 0.2028, 0.5226], ["O", 0.8176, 0.5943, 0.5228], ["Ca", 0.6059, 0.5855, 0.3654], ["O", 0.6041, 0.3237, 0.6931], ["O", 0.3396, 0.7585, 0.4877], ["Hf", 0.2357, 0.9224, 0.7726], ["O", 0.0669, 0.3479, 0.6779], ["O", 0.1141, 0.7736, 0.4617], ["O", 0.2648, 0.5449, 0.7958], ["Ca", 0.8427, 0.8333, 0.3013], ["Ca", 0.2788, 0.203, 0.5916], ["Hf", 0.5817, 0.4237, 0.7815], ["Hf", 0.0243, 0.2736, 0.6045], ["Ca", 0.2166, 0.6828, 0.4047], ["Hf", 0.1889, 0.5084, 0.7176], ["O", 0.2103, 0.6071, 0.8813], ["Ca", 0.5709, 0.0075, 0.7739], ["O", 0.2232, 0.0429, 0.4086], ["Ca", 0.7946, 0.8118, 0.445], ["Hf", 0.7742, 0.3226, 0.8251], ["O", 0.9937, 0.9601, 0.4635], ["Ca", 0.4366, 0.9537, 0.292], ["O", 0.2433, 0.668, 0.6808], ["O", 0.4155, 0.4907, 0.3031], ["O", 0.6361, 0.9611, 0.559], ["O", 0.7423, 0.0001, 0.7558], ["Ca", 0.055, 0.1101, 0.4005], ["O", 0.2804, 0.9657, 0.2443], ["O", 0.5699, 0.3554, 0.5737], ["O", 0.3934, 0.2991, 0.7777], ["Ca", 0.0613, 0.9806, 0.6657], ["Ca", 0.24, 0.0591, 0.3159], ["O", 0.831, 0.7128, 0.3713], ["O", 0.9714, 0.0432, 0.8435], ["O", 0.3607, 0.0702, 0.5772], ["O", 0.2531, 0.1412, 0.6792], ["Hf", 0.3361, 0.7393, 0.8273], ["O", 0.6659, 0.9108, 0.4385], ["O", 0.6345, 0.4273, 0.3387], ["O", 0.6413, 0.1864, 0.5572], ["O", 0.0573, 0.3299, 0.3767], ["O", 0.6113, 0.6432, 0.4468], ["Hf", 0.1012, 0.4469, 0.8432], ["O", 0.9403, 0.7538, 0.796], ["Ca", 0.7704, 0.3978, 0.4185], ["Hf", 0.3004, 0.3042, 0.7142], ["Ca", 0.3876, 0.5168, 0.8657], ["O", 0.7312, 0.7727, 0.754], ["Ca", 0.0487, 0.48, 0.3119], ["O", 0.9329, 0.4699, 0.4826], ["O", 0.8526, 0.0033, 0.3534], ["Hf", 0.4347, 0.8078, 0.6706], ["O", 0.1334, 0.2328, 0.7567], ["O", 0.53, 0.9958, 0.655], ["Hf", 0.7112, 0.1068, 0.6079], ["Ca", 0.7796, 0.3956, 0.5617], ["O", 0.8229, 0.2403, 0.4313], ["O", 0.1533, 0.8767, 0.7027], ["O", 0.871, 0.1918, 0.5556], ["Ca", 0.097, 0.7099, 0.6456], ["Ca", 0.5485, 0.4464, 0.2594], ["Ca", 0.6825, 0.0833, 0.4825], ["O", 0.2103, 0.2238, 0.3368], ["O", 0.5712, 0.2878, 0.2334], ["O", 0.1615, 0.4117, 0.5664], ["O", 0.5597, 0.5403, 0.8256], ["O", 0.7418, 0.6325, 0.2534], ["O", 0.4082, 0.0467, 0.7515], ["O", 0.4325, 0.7973, 0.7517], ["O", 0.8203, 0.3045, 0.6378], ["O", 0.1794, 0.5096, 0.4655], ["O", 0.5851, 0.7873, 0.6686], ["O", 0.6318, 0.6051, 0.5928], ["Ca", 0.5829, 0.5048, 0.5059], ["O", 0.7891, 0.8288, 0.54], ["Ca", 0.4249, 0.9227, 0.549], ["Hf", 0.8763, 0.8758, 0.8025], ["O", 0.6465, 0.1337, 0.8517], ["Ca", 0.2666, 0.372, 0.4941], ["O", 0.0518, 0.6467, 0.346], ["Ca", 0.4092, 0.2509, 0.4047], ["O", 0.5895, 0.3326, 0.4635], ["O", 0.1667, 0.7329, 0.7914], ["Ca", 0.5178, 0.6526, 0.7549], ["Hf", 0.6536, 0.918, 0.3594], ["O", 0.3354, 0.4858, 0.7105], ["Ca", 0.8446, 0.5668, 0.3125], ["O", 0.8345, 0.076, 0.6539], ["Ca", 0.8546, 0.1977, 0.3473], ["O", 0.111, 0.6204, 0.5666], ["O", 0.8519, 0.8165, 0.6517], ["O", 0.8419, 0.373, 0.3315], ["O", 0.3381, 0.2266, 0.5035], ["O", 0.7838, 0.5279, 0.6386], ["O", 0.2954, 0.7524, 0.2587], ["O", 0.0402, 0.4621, 0.7699], ["Ca", 0.8155, 0.668, 0.7134], ["O", 0.4808, 0.0583, 0.4793], ["O", 0.3702, 0.4188, 0.4153], ["O", 0.0558, 0.2264, 0.4759], ["Hf", 0.2699, 0.4033, 0.3533], ["O", 0.6009, 0.5329, 0.7158], ["Hf", 0.0081, 0.651, 0.5146], ["Ca", 0.1748, 0.9883, 0.4915], ["O", 0.7138, 0.7726, 0.8594], ["Hf", 0.8255, 0.7189, 0.5817], ["Ca", 0.4335, 0.1204, 0.6683], ["O", 0.4436, 0.1238, 0.3441], ["O", 0.3692, 0.9151, 0.8368], ["Hf", 0.0089, 0.3501, 0.4528], ["O", 0.0053, 0.5943, 0.2478], ["O", 0.2153, 0.0502, 0.8191], ["Ca", 0.6319, 0.2493, 0.3106], ["Ca", 0.919, 0.1944, 0.7399], ["O", 0.7787, 0.4799, 0.775], ["Ca", 0.4114, 0.6779, 0.2959], ["Ca", 0.9258, 0.0399, 0.5276], ["Hf", 0.9833, 0.6076, 0.7881], ["Ca", 0.4368, 0.1262, 0.8428], ["O", 0.9365, 0.4834, 0.8515], ["Ca", 0.578, 0.7513, 0.5711], ["O", 0.9458, 0.9743, 0.7361], ["Ca", 0.3815, 0.974, 0.4061], ["Hf", 0.1434, 0.1678, 0.8257], ["O", 0.0155, 0.78, 0.5747], ["O", 0.4564, 0.8281, 0.3676], ["Hf", 0.2651, 0.6077, 0.538], ["O", 0.6281, 0.7675, 0.3204], ["O", 0.2483, 0.8651, 0.3446], ["O", 0.4112, 0.5775, 0.5237], ["O", 0.245, 0.555, 0.3454], ["O", 0.919, 0.2636, 0.8396], ["Hf", 0.7931, 0.3985, 0.6949], ["O", 0.651, 0.0605, 0.32], ["Hf", 0.1494, 0.7732, 0.2816], ["O", 0.9576, 0.5807, 0.709], ["H", 0.769, 0.6488, 0.2169], ["H", 0.2668, 0.98, 0.208], ["H", 0.994, 0.5788, 0.2101], ["H", 0.5373, 0.2299, 0.2044], ["H", 0.9051, 0.1841, 0.8537], ["H", 0.6722, 0.6808, 0.8492], ["H", 0.6324, 0.7772, 0.8577], ["H", 0.6631, 0.0924, 0.8806]]}, "structure_after_r2scan": {"lattice_angstrom": [[12.271, 0.0, 0.0], [-6.135, 10.627, 0.0], [0.0, 0.0, 25.114]], "sites_fractional": [["Mo", 0.1135, 0.6166, 0.0497], ["Te", 0.7672, 0.2844, 0.9761], ["Te", 0.7629, 0.2828, 0.1256], ["Mo", 0.249, 0.9341, 0.0498], ["Te", 0.9321, 0.6181, 0.9838], ["Te", 0.9319, 0.6166, 0.1142], ["Mo", 0.112, 0.1155, 0.0515], ["Te", 0.7656, 0.7835, 0.9771], ["Te", 0.7651, 0.7841, 0.1252], ["Mo", 0.2502, 0.4335, 0.0512], ["Te", 0.9311, 0.1163, 0.9854], ["Te", 0.9311, 0.1157, 0.1176], ["Mo", 0.4299, 0.7982, 0.0498], ["Te", 0.095, 0.4459, 0.9775], ["Te", 0.0985, 0.4502, 0.1253], ["Mo", 0.4332, 0.2964, 0.0512], ["Te", 0.097, 0.9497, 0.9756], ["Te", 0.0982, 0.9491, 0.1255], ["Mo", 0.613, 0.6168, 0.0511], ["Te", 0.2664, 0.28, 0.9776], ["Te", 0.2663, 0.2822, 0.1257], ["Mo", 0.7507, 0.9362, 0.051], ["Te", 0.4312, 0.6155, 0.9867], ["Te", 0.4311, 0.6174, 0.1168], ["Mo", 0.6136, 0.1164, 0.0499], ["Te", 0.2627, 0.7826, 0.9746], ["Te", 0.2637, 0.7826, 0.1248], ["Mo", 0.7507, 0.4353, 0.0502], ["Te", 0.4319, 0.1156, 0.9841], ["Te", 0.4309, 0.1132, 0.1149], ["Mo", 0.9323, 0.799, 0.0508], ["Te", 0.5986, 0.4505, 0.9759], ["Te", 0.5994, 0.4507, 0.1247], ["Mo", 0.9299, 0.2954, 0.052], ["Te", 0.5989, 0.9492, 0.9753], ["Te", 0.5964, 0.9494, 0.1247], ["O", 0.1928, 0.3463, 0.8638], ["O", 0.0754, 0.1498, 0.5983], ["Hf", 0.7825, 0.9153, 0.693], ["Ca", 0.0511, 0.8311, 0.3881], ["O", 0.0501, 0.8713, 0.2956], ["Ca", 0.4814, 0.7162, 0.446], ["O", 0.4979, 0.7402, 0.8506], ["O", 0.4122, 0.3786, 0.6444], ["O", 0.3902, 0.7503, 0.5962], ["O", 0.7849, 0.2637, 0.749], ["Hf", 0.5969, 0.4582, 0.6403], ["O", 0.6296, 0.3274, 0.8409], ["Hf", 0.4984, 0.2104, 0.524], ["O", 0.8268, 0.6061, 0.5217], ["Ca", 0.6106, 0.5914, 0.3651], ["O", 0.6244, 0.3195, 0.6822], ["O", 0.345, 0.7622, 0.4883], ["Hf", 0.2562, 0.9364, 0.7764], ["O", 0.0834, 0.3521, 0.6795], ["O", 0.1253, 0.785, 0.4621], ["O", 0.2737, 0.557, 0.7969], ["Ca", 0.8478, 0.8396, 0.302], ["Ca", 0.2868, 0.2192, 0.5936], ["Hf", 0.5981, 0.4381, 0.789], ["Hf", 0.0218, 0.2804, 0.6064], ["Ca", 0.2236, 0.6893, 0.4041], ["Hf", 0.1979, 0.513, 0.7195], ["O", 0.2323, 0.6152, 0.8849], ["Ca", 0.6055, 0.0355, 0.76], ["O", 0.2324, 0.0549, 0.4086], ["Ca", 0.7987, 0.8183, 0.4454], ["Hf", 0.7929, 0.3318, 0.8224], ["O", 0.0004, 0.9632, 0.4616], ["Ca", 0.44, 0.9573, 0.2947], ["O", 0.2521, 0.6724, 0.6834], ["O", 0.4202, 0.4968, 0.3023], ["O", 0.6309, 0.9635, 0.5617], ["O", 0.7669, 0.9947, 0.7625], ["Ca", 0.0616, 0.1168, 0.3999], ["O", 0.2878, 0.9752, 0.2447], ["O", 0.5805, 0.368, 0.5714], ["O", 0.4107, 0.3173, 0.7828], ["Ca", 0.0822, 0.9899, 0.6653], ["Ca", 0.2471, 0.0682, 0.316], ["O", 0.8357, 0.7185, 0.3712], ["O", 0.99, 0.0616, 0.8408], ["O", 0.3654, 0.0785, 0.5785], ["O", 0.2676, 0.1582, 0.6813], ["Hf", 0.3496, 0.7518, 0.8274], ["O", 0.6699, 0.9165, 0.4389], ["O", 0.6365, 0.4305, 0.3375], ["O", 0.6489, 0.1971, 0.5597], ["O", 0.0616, 0.3373, 0.3765], ["O", 0.6152, 0.6484, 0.4465], ["Hf", 0.1121, 0.459, 0.845], ["O", 0.9469, 0.7642, 0.7947], ["Ca", 0.775, 0.4011, 0.4186], ["Hf", 0.3219, 0.3223, 0.7166], ["Ca", 0.3974, 0.5298, 0.8641], ["O", 0.7459, 0.7767, 0.7489], ["Ca", 0.0518, 0.4868, 0.3113], ["O", 0.9411, 0.4791, 0.4827], ["O", 0.8563, 0.0078, 0.3538], ["Hf", 0.442, 0.8131, 0.6719], ["O", 0.155, 0.2503, 0.7588], ["O", 0.5402, 0.0031, 0.6609], ["Hf", 0.7135, 0.111, 0.6079], ["Ca", 0.7911, 0.4059, 0.5605], ["O", 0.8284, 0.2467, 0.432], ["O", 0.1925, 0.899, 0.7018], ["O", 0.8688, 0.1826, 0.5553], ["Ca", 0.1129, 0.721, 0.6464], ["Ca", 0.5494, 0.448, 0.2599], ["Ca", 0.6896, 0.0884, 0.4843], ["O", 0.2113, 0.2296, 0.3336], ["O", 0.5494, 0.2762, 0.2304], ["O", 0.1573, 0.4157, 0.5657], ["O", 0.5798, 0.5588, 0.8303], ["O", 0.7443, 0.6343, 0.2536], ["O", 0.43, 0.0644, 0.7575], ["O", 0.4455, 0.8122, 0.753], ["O", 0.8561, 0.3232, 0.6338], ["O", 0.1871, 0.5158, 0.465], ["O", 0.5952, 0.7963, 0.6694], ["O", 0.6445, 0.6141, 0.5954], ["Ca", 0.5889, 0.5123, 0.5067], ["O", 0.7947, 0.8377, 0.5403], ["Ca", 0.4223, 0.9241, 0.5488], ["Hf", 0.8839, 0.8953, 0.7987], ["O", 0.6627, 0.138, 0.845], ["Ca", 0.2718, 0.3778, 0.493], ["O", 0.0565, 0.6532, 0.3463], ["Ca", 0.4204, 0.2611, 0.4048], ["O", 0.5946, 0.3373, 0.4633], ["O", 0.1772, 0.7418, 0.7931], ["Ca", 0.5367, 0.6663, 0.7542], ["Hf", 0.6583, 0.9241, 0.3595], ["O", 0.3527, 0.5016, 0.7136], ["Ca", 0.8497, 0.5738, 0.3139], ["O", 0.834, 0.0854, 0.6583], ["Ca", 0.8594, 0.2032, 0.3477], ["O", 0.1205, 0.632, 0.5663], ["O", 0.8675, 0.8283, 0.6511], ["O", 0.8447, 0.3779, 0.3309], ["O", 0.345, 0.2358, 0.5049], ["O", 0.7993, 0.5359, 0.6379], ["O", 0.2997, 0.76, 0.2588], ["O", 0.0469, 0.4665, 0.7707], ["Ca", 0.8267, 0.6716, 0.7119], ["O", 0.4863, 0.0645, 0.4812], ["O", 0.372, 0.422, 0.4136], ["O", 0.0622, 0.2324, 0.4748], ["Hf", 0.2725, 0.4081, 0.3515], ["O", 0.6115, 0.5272, 0.7188], ["Hf", 0.0174, 0.6624, 0.5147], ["Ca", 0.1838, 0.9986, 0.4917], ["O", 0.7239, 0.8024, 0.8546], ["Hf", 0.8347, 0.7286, 0.5807], ["Ca", 0.4332, 0.1183, 0.6705], ["O", 0.452, 0.1308, 0.3445], ["O", 0.3695, 0.9197, 0.842], ["Hf", 0.0154, 0.3571, 0.4527], ["O", 0.008, 0.6052, 0.2472], ["O", 0.2331, 0.0635, 0.8213], ["Ca", 0.6357, 0.254, 0.3073], ["Ca", 0.9401, 0.1951, 0.7419], ["O", 0.7905, 0.4792, 0.773], ["Ca", 0.4155, 0.6841, 0.2957], ["Ca", 0.9398, 0.0484, 0.5277], ["Hf", 0.9939, 0.6217, 0.7887], ["Ca", 0.4606, 0.1326, 0.8458], ["O", 0.9502, 0.4962, 0.8525], ["Ca", 0.5815, 0.754, 0.5729], ["O", 0.9644, 0.9901, 0.7323], ["Ca", 0.3866, 0.9829, 0.4074], ["Hf", 0.1644, 0.184, 0.8272], ["O", 0.026, 0.7916, 0.5744], ["O", 0.4607, 0.8342, 0.3676], ["Hf", 0.2697, 0.6111, 0.5385], ["O", 0.6324, 0.7735, 0.3207], ["O", 0.2526, 0.8725, 0.3456], ["O", 0.4165, 0.5806, 0.5251], ["O", 0.2485, 0.5603, 0.3438], ["O", 0.9326, 0.2739, 0.8428], ["Hf", 0.8114, 0.4043, 0.6923], ["O", 0.6566, 0.0658, 0.3192], ["Hf", 0.1534, 0.7809, 0.2826], ["O", 0.9727, 0.5949, 0.7095], ["H", 0.7823, 0.6536, 0.2188], ["H", 0.2831, 0.9824, 0.2068], ["H", 0.9942, 0.5957, 0.2094], ["H", 0.4831, 0.1994, 0.2153], ["H", 0.9245, 0.1967, 0.8569], ["H", 0.6911, 0.7103, 0.8498], ["H", 0.6309, 0.7919, 0.8538], ["H", 0.6925, 0.087, 0.8618]]}, "definitions": "The barrier for holes is the channel's valence edge less the insulator's, and that for electrons is the insulator's conduction edge less the channel's. By our own rule, the glass's valence edge passes over one filled level for every 20 anions, which in oxides usually puts it 0.2 to 0.7 eV under the highest, and with nitrogen can put it further. Its conduction edge passes over up to as many empty levels that are spread over fewer than ten atoms.", "run_times": ["r²SCAN and HSE06 on the channel in our DFT code, 2 runs (3 to 12 atoms): 17 to 235 s each on 16 vCPUs (AMD EPYC, Intel Xeon).", "melt, quench and vibrations of the glass with PET-MAD, 6 runs (108 atoms): 1,564 to 2,542 s each on 4 vCPUs (AMD EPYC).", "r²SCAN relaxation of the glass in our DFT code, 6 runs (108 atoms): 190 to 633 s each on 16 vCPUs (AMD EPYC, Intel Xeon).", "levels of the glass in our DFT code, once with HSE06 and twice with dielectric-dependent PBE0, 6 runs (108 atoms): 453 to 905 s each on 16 vCPUs (AMD EPYC, Intel Xeon).", "melt and quench of the film with PET-MAD, 16 runs (156 atoms): 2,237 to 2,769 s each on 4 vCPUs (AMD EPYC).", "relaxation of the sheet on the film with PET-MAD and D3, 16 runs (192 atoms): 594 to 1,136 s each on 4 vCPUs (AMD EPYC).", "r²SCAN+rVV10 relaxation of the stack in our DFT code, 16 runs (192 atoms): 153 to 518 s each on 16 vCPUs (AMD EPYC, Intel Xeon)."]}